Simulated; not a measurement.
{"formula": "Zn2Ti3O8", "space_group": "P6_3mc", "property": "Raman spectrum", "method": {"name": "harmonic modes at Γ, from force constants, Born charges and Raman tensors by perturbation theory in r²SCAN, with Placzek's formula for a powder's areas at 532 nm and 300 K, off resonance", "program": "The DFT code, with our own scripts for the modes, their symmetries and their areas", "known_error": "In our tests on 40 insulators, half of 110 measured Raman lines were met within 1.4%, and nine in ten within 7%; none of those crystals had an imaginary mode at Γ."}, "notes": ["Strongest means of largest area. Widths aren't calculated, and a narrow line may stand taller.", "Only a few kinds of bond are examined in naming a mode's motion, so it may also stretch others.", "Stability away from Γ wasn't calculated.", "The remaining notes are on the crystal's structure and ground state.", "The gap in r²SCAN is typically 20 to 30% too narrow, by our tests."], "caution": "Some of these results are doubtful; see the notes after them.", "values": {"lines_allowed_by_symmetry": 34, "strongest_line_cm-1": null, "strongest_line_percent_of_area": null, "strongest_line_efficiency_1e-9_per_cm_per_sr": null, "total_efficiency_1e-9_per_cm_per_sr": null, "lines": [{"frequency_cm-1": 72, "symmetry": "E2", "area_percent_of_strongest": null, "kinetic_energy_and_motion": "Ti 50%, O 27%, Zn 23%"}, {"frequency_cm-1": 94, "symmetry": "E1", "area_percent_of_strongest": null, "kinetic_energy_and_motion": "Ti 89%"}, {"frequency_cm-1": 99, "symmetry": "E2", "area_percent_of_strongest": null, "kinetic_energy_and_motion": "Ti 85%"}, {"frequency_cm-1": 138, "symmetry": "E2", "area_percent_of_strongest": null, "kinetic_energy_and_motion": "Zn 78%"}, {"frequency_cm-1": 155, "symmetry": "E1", "area_percent_of_strongest": null, "kinetic_energy_and_motion": "Ti 50%, Zn 46%"}, {"frequency_cm-1": 165, "symmetry": "A1", "area_percent_of_strongest": null, "kinetic_energy_and_motion": "Zn 95%"}, {"frequency_cm-1": 168, "symmetry": "E2", "area_percent_of_strongest": null, "kinetic_energy_and_motion": "Zn 51%, Ti 44%"}, {"frequency_cm-1": 178, "symmetry": "E1", "area_percent_of_strongest": null, "kinetic_energy_and_motion": "Zn 77%"}, {"frequency_cm-1": 205, "symmetry": "A1", "area_percent_of_strongest": null, "kinetic_energy_and_motion": "Zn 64%, O 28%; stretches Zn–O"}, {"frequency_cm-1": 226, "symmetry": "E2", "area_percent_of_strongest": null, "kinetic_energy_and_motion": "O 81%; stretches Ti–O"}, {"frequency_cm-1": 232, "symmetry": "E1", "area_percent_of_strongest": null, "kinetic_energy_and_motion": "O 71%, Zn 16%; stretches Ti–O"}, {"frequency_cm-1": 278, "symmetry": "E2", "area_percent_of_strongest": null, "kinetic_energy_and_motion": "O 80%; stretches Ti–O"}, {"frequency_cm-1": 284, "symmetry": "E1", "area_percent_of_strongest": null, "kinetic_energy_and_motion": "O 86%"}, {"frequency_cm-1": 292, "symmetry": "E1", "area_percent_of_strongest": null, "kinetic_energy_and_motion": "O 88%"}, {"frequency_cm-1": 328, "symmetry": "E2", "area_percent_of_strongest": null, "kinetic_energy_and_motion": "O 82%; stretches Zn–O"}, {"frequency_cm-1": 365, "symmetry": "A1", "area_percent_of_strongest": null, "kinetic_energy_and_motion": "O 76%, Ti 19%"}, {"frequency_cm-1": 395, "symmetry": "E2", "area_percent_of_strongest": null, "kinetic_energy_and_motion": "O 69%, Ti 24%"}, {"frequency_cm-1": 402, "symmetry": "E1", "area_percent_of_strongest": null, "kinetic_energy_and_motion": "O 48%, Ti 48%"}, {"frequency_cm-1": 428, "symmetry": "E1", "area_percent_of_strongest": null, "kinetic_energy_and_motion": "O 95%; stretches Ti–O"}, {"frequency_cm-1": 439, "symmetry": "E2", "area_percent_of_strongest": null, "kinetic_energy_and_motion": "O 99%; stretches Ti–O"}, {"frequency_cm-1": 448, "symmetry": "A1", "area_percent_of_strongest": null, "kinetic_energy_and_motion": "O 89%"}, {"frequency_cm-1": 479, "symmetry": "E2", "area_percent_of_strongest": null, "kinetic_energy_and_motion": "O 82%, Ti 15%"}, {"frequency_cm-1": 482, "symmetry": "E1", "area_percent_of_strongest": null, "kinetic_energy_and_motion": "O 90%"}, {"frequency_cm-1": 508, "symmetry": "E1", "area_percent_of_strongest": null, "kinetic_energy_and_motion": "O 95%; stretches Zn–O and Ti–O"}, {"frequency_cm-1": 515, "symmetry": "A1", "area_percent_of_strongest": null, "kinetic_energy_and_motion": "Ti 52%, O 46%"}, {"frequency_cm-1": 518, "symmetry": "E2", "area_percent_of_strongest": null, "kinetic_energy_and_motion": "O 96%; stretches Zn–O and Ti–O"}, {"frequency_cm-1": 527, "symmetry": "A1", "area_percent_of_strongest": null, "kinetic_energy_and_motion": "O 88%; stretches Zn–O"}, {"frequency_cm-1": 581, "symmetry": "E2", "area_percent_of_strongest": null, "kinetic_energy_and_motion": "O 70%, Ti 29%; stretches Ti–O"}, {"frequency_cm-1": 583, "symmetry": "E1", "area_percent_of_strongest": null, "kinetic_energy_and_motion": "O 78%, Ti 22%; stretches Ti–O"}, {"frequency_cm-1": 595, "symmetry": "A1", "area_percent_of_strongest": null, "kinetic_energy_and_motion": "Ti 52%, O 48%; stretches Ti–O"}, {"frequency_cm-1": 653, "symmetry": "A1", "area_percent_of_strongest": null, "kinetic_energy_and_motion": "O 89%; stretches Ti–O and Zn–O"}, {"frequency_cm-1": 664, "symmetry": "E1", "area_percent_of_strongest": null, "kinetic_energy_and_motion": "O 99%; stretches Ti–O"}, {"frequency_cm-1": 666, "symmetry": "E2", "area_percent_of_strongest": null, "kinetic_energy_and_motion": "O 97%; stretches Ti–O"}, {"frequency_cm-1": 701, "symmetry": "A1", "area_percent_of_strongest": null, "kinetic_energy_and_motion": "O 99%; stretches Zn–O and Ti–O"}], "optical_modes_by_where_symmetry_allows_them": {"Raman": "13E2", "Raman and infrared": "9A1 + 12E1", "neither Raman nor infrared": "3A2 + 10B1 + 3B2"}, "mean_electronic_permittivity": 5.25}, "structure": {"cell": {"a": 5.916, "c": 9.337}, "sites": [["Zn", "2b", "1/3", "2/3", 0], ["Zn", "2b", "1/3", "2/3", 0.388], ["Ti", "6c", 0.1624, 0.8376, 0.6741], ["O", "2a", 0, 0, 0.0665], ["O", "2b", "1/3", "2/3", 0.7851], ["O", "6c", 0.1622, 0.8378, 0.2737], ["O", "6c", 0.4824, 0.5176, 0.5518]], "relaxed_in": "r²SCAN", "starting_structure": "a calculated one from the Materials Project"}, "ground_state": {"method": "r²SCAN", "program": "dft", "energy_above_hull_meV_per_atom": 42, "magnetic_order": "none"}, "notes_on_the_results": {"notes": ["By the unsettled areas, the line of largest area, at 94 cm⁻¹ and of symmetry E1, has an efficiency of 620 × 10⁻⁹ per cm and steradian, and 29% of the area of all the transverse lines. Together, they have 2169 × 10⁻⁹ per cm and steradian.", "No strongest line or area counts as a value, since the structure is unstable as calculated.", "For the three strongest lines by the unsettled areas, the sites with at least 15% of the kinetic energy are: Ti (89%) in the E1 line at 94 cm⁻¹; O3 (45%) and O4 (31%) in the A1 line at 701 cm⁻¹; O4 (47%) and O2 (31%) in the E2 line at 439 cm⁻¹. An element's sites are numbered in the structure's order.", "With a least direct gap of only 2.79 eV in r²SCAN, the Raman strengths are rough, and in our test a gap of 1.2 eV gave ZnO the wrong strongest line. They grow fast as a gap narrows, so any error in the gap shows in them, and a laser of 2.33 eV that is near the real gap, or above it, gives other strengths, by resonance.", "An imaginary frequency means that in r²SCAN the crystal would distort along that vibration. Moving the atoms along the vibration at 65i cm⁻¹ would lower the space group to P31c.", "Polar modes are given at their transverse frequencies, with only the Raman area that is scattered within about 15 cm⁻¹ of those. Their longitudinal and oblique waves scatter at other frequencies, up to 737 cm⁻¹, and are left out of the lines, the total and the shares.", "An imaginary mode, B2 at 65i cm⁻¹, isn't Raman-active, and so isn't among the lines.", "The remaining notes are on the crystal's structure and ground state.", "The crystal lies 42 meV per atom above another structure of this formula, one from the Materials Project in space group P4_332."]}, "run_times": {"this_property": ["r²SCAN DFPT Γ-point phonons, permittivity and Born charges with their ground state (26 atoms, 75 k-points, further k-points of its own for the field's response): 7 s on one H100 GPU.", "r²SCAN DFPT Raman tensors and χ⁽²⁾ with their ground state (26 atoms, 48 k-points, 75-point k-mesh for the density and further k-points of its own for the field's response): 3.9 min on 16 vCPUs (Intel Xeon).", "Together these used 62 vCPU-minutes and 7 s of an H100."]}}